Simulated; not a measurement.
{"formula": "La2Ni3PdGe4", "space_group": "P-4m2", "property": "optical response and colour of a metal", "method": {"name": "r²SCAN", "program": "dft", "known_error": "In our tests on 21 metals, its reflectance near 633 nm missed the measured one by 4 percentage points in the median, but by 19 to 28 in copper, TiN and AuAl₂, and in an earlier test by 38 in VN."}, "notes": ["The spectrum is that of independent particles, without local fields or spin–orbit coupling. The free electrons' damping isn't calculated, but taken as 0.1 eV. The transitions between bands are smeared by 0.1 eV, and their lifetimes, which would smooth peaks and dips, are left out.", "A reflectance is a flat surface's at normal incidence, and the colour is that of its mirror reflection in daylight. They and ε are means over polarisations. The film is free-standing and has that mean ε, and the sunlight is AM1.5G. The sphere is far smaller than the wavelength, and a value for a range is a mean over photon energy.", "r²SCAN misplaces the f levels of La, so the transitions from or to them are unreliable.", "The lowest plasmon is taken as the first energy at which ε₁ rises through zero with an ε₂ under 2, or under 5 if that zero is sharp. The strongest peak of energy loss can lie far higher. Over 8 eV ε₁ often grazes zero, so the plasmon can be many eV wide, and another zero could have counted. Its energy hasn't been tested against measurement."], "values": {"unscreened_plasma_energy_of_free_electrons_eV": 4.19, "least_unscreened_plasma_energy_over_polarisations_eV": 2.88, "polarisation_of_plasmon_and_onset": "across c", "lowest_plasmon_eV": 15.15, "interband_onset_eV": null, "reflectance_percent": {"450 nm": 40, "550 nm": 48, "633 nm": 46, "650 nm": 46}, "permittivity_at_633_nm": {"ε1": 1.0, "ε2": 14}, "interband_ε2": {"0.5 eV": 72, "0.75 eV": 39, "1 eV": 27, "1.25 eV": 22, "1.5 eV": 15, "2 eV": 14, "3 eV": 11, "5 eV": 8.7}, "colour_CIELAB": {"L*": 74, "a*": -2, "b*": 7, "C*": 8}, "sunlight_absorbed_by_an_opaque_piece_percent": 44, "daylight_through_a_10_nm_film_percent": 33, "width_of_hyperbolic_range_eV": 0.0, "absorption_of_a_small_sphere_in_water_um2_per_um3": {"400 to 700 nm": 20, "700 to 1350 nm": 7.4}, "mean_interband_ε2_from_800_to_2500_nm": 32}, "structure": {"cell": {"a": 4.24, "c": 9.8}, "sites": [["La", "2g", 0, 0.5, 0.2553], ["Ni", "1a", 0, 0, 0], ["Ni", "2g", 0, 0.5, 0.6184], ["Pd", "1b", 0.5, 0.5, 0], ["Ge", "1c", 0.5, 0.5, 0.5], ["Ge", "1d", 0, 0, 0.5], ["Ge", "2g", 0, 0.5, 0.8651]], "relaxed_in": "r²SCAN", "starting_structure": "a calculated one from the Alexandria database"}, "ground_state": {"method": "r²SCAN", "program": "dft", "energy_above_hull_meV_per_atom": 10, "magnetic_order": "none"}, "notes_on_the_results": {"notes": ["The free electrons' plasma energy is 4.19 eV (4.7 across c and 2.9 along c). The plasmon is given for light polarised across c, where the crystal conducts best. That polarisation's ε₁ first rises through zero at 1.83 eV, but with an ε₂ of 14 that is too damped to count as a plasmon. The lowest zero that is sharp, or has little loss, is the plasmon at 15.15 eV.", "Up to 8 eV, the mean ε₂ of the transitions between bands has a local peak of 11 at 4.2 eV. For light polarised across c, the ε₂ of the transitions between bands is already over 1 at 0.3 eV, the lowest energy that is looked at, so no onset is given. A clear window, in which it stays under 1 just above the plasmon, is looked for only where the plasmon lies under 5 eV.", "At 633 nm, by axis, ε is 2.0 + 15i across c and −0.91 + 10i along c. Depending on the polarisation, it reflects 47% across c and 44% along c, a contrast of 3 points.", "The absorption of a small sphere of it in water has no strong, clear peak between 0.5 and 5 eV, but rises to 57 μm² per μm³ by 5 eV. The sphere's plasmon needs ε₁ near −3.5 and a small ε₂.", "From 5.66 eV to 6.25 eV, ε₁ is negative for one polarisation and positive for another, and that is the widest of several such stretches. But to count as hyperbolic it has to be larger in size than ε₂ in both, and no such range is 0.05 eV wide. Within that stretch it comes nearest at 6.10 eV, where ε is −0.87 + 6.8i across c and 0.96 + 7.5i along c."]}, "run_times": {"this_property": ["r²SCAN single point with independent-particle optics (10 atoms, 384 k-points, 192-point k-mesh for the optics, 175 bands, k·p interpolation between the k-points): 4.5 min on 4 vCPUs (AMD EPYC)."]}}